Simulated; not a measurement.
{"formula": "GaAl2P3", "space_group": "Cc", "property": "Pockels effect", "method": {"name": "r²SCAN perturbation theory for χ⁽²⁾, the Raman tensors, the Born charges and the vibrations at Γ, in a clamped cell at 0 K and at low optical frequency", "program": "The DFT code, with our own scripts for combining those by Veithen, Gonze and Ghosez's formula", "known_error": "In our tests on ten bulk crystals with gaps over 1.5 eV in r²SCAN, a main entry was typically 16% from the measured one and 0.6 to 1.3 times it, but three or four times off against films of AlN and GaN, and other entries were rougher."}, "notes": ["r is in Voigt's notation, with x along a, y along b and z normal to both. Symmetry gives the entries that aren't listed, and all change sign in the inverted crystal.", "Each largest value is over all polarisations of the light and directions of the field. The field's sense, which isn't given, is the one that makes r positive, and its parts' signs follow that.", "A field E changes the refractive index n by −n³rE/2.", "The electrons' and the ions' parts are given for the six largest entries only.", "The remaining notes are on the crystal's structure and ground state.", "The gap in r²SCAN is typically 20 to 30% too narrow, by our tests."], "caution": "Some of these results are doubtful; see the notes after them.", "structure": {"cell": {"a": 6.702, "b": 11.606, "c": 6.701, "beta": 109.48}, "sites": [["Ga", "4a", 0, 0.0831, 0], ["Al", "4a", 0.0002, 0.2498, 0.5001], ["Al", "4a", 0.4997, 0.0833, 0.5], ["P", "4a", 0.3749, 0.4168, 0.1252], ["P", "4a", 0.3752, 0.2502, 0.6251], ["P", "4a", 0.3749, 0.0834, 0.125]], "relaxed_in": "r²SCAN", "starting_structure": "a calculated one from the Alexandria database"}, "values": {"largest_r_pm_per_V": 1.21, "largest_n3r_pm_per_V": 27.2, "largest_n3r_over_the_permittivity_along_the_field_pm_per_V": 2.69, "of_the_largest_r": {"light_polarised": "along z", "field": "at θ = 1° from z and φ = 180° from x", "electrons_part_pm_per_V": 1.76, "ions_part_pm_per_V": -0.55, "clamped_permittivity_along_the_field": 10.1, "vibrations_that_give_most": [{"frequency_cm-1": 437, "part_pm_per_V": -0.28, "kinetic_energy": "53% on Al and 47% on P"}, {"frequency_cm-1": 357, "part_pm_per_V": -0.21, "kinetic_energy": "77% on P and 19% on Ga"}]}, "r_pm_per_V": {"r33": 1.21, "r62": 0.82, "r21": 0.82, "r11": -0.8, "r42": -0.58, "r51": -0.57, "r23": -0.57, "r13": -0.56, "r31": -0.01, "r53": 0.0}, "electrons_parts_pm_per_V": {"r33": 1.76, "r62": 1.21, "r21": 1.21, "r11": -1.2, "r42": -0.85, "r51": -0.85}, "ions_parts_pm_per_V": {"r33": -0.55, "r62": -0.39, "r21": -0.39, "r11": 0.4, "r42": 0.28, "r51": 0.27}, "refractive_indices_for_light_polarised": {"along b": 2.821, "at θ = 78° from z and φ = 0° from x": 2.823, "at θ = 12° from z and φ = 180° from x": 2.824}}, "ground_state": {"method": "r²SCAN", "program": "dft", "energy_above_hull_meV_per_atom": 3, "magnetic_order": "none"}, "notes_on_the_results": {"notes": ["The electrons' response keeps r²SCAN's own gap, which is about 1.9 eV on its k-mesh, though a mesh can miss the band edges. The cell is clamped, as above its acoustic resonances, so the part that a piezoelectric strain adds is left out.", "The product n³r is largest for about the same light and field as r.", "The ratio of n³r to the clamped permittivity along the field is largest for about the same light and field as r.", "The k-points, the basis and the real-space grids leave an error of up to about 8% of the largest entry of χ⁽²⁾ or of the Raman tensors. That is the program's own bound, whose part from the k-points was 2 to 25 times the true error in our tests."]}, "run_times": {"this_property": ["r²SCAN DFPT Raman tensors and χ⁽²⁾ with their ground state (12 atoms, 4×4×4 k-mesh, 6×6×6 k-mesh for the field's response in a reduced basis): 6.3 min on 16 vCPUs (AMD EPYC).", "r²SCAN DFPT Γ-point phonons, permittivity and Born charges with their ground state (12 atoms, 4×4×4 k-mesh, 6×6×6 k-mesh for the field's response in a reduced basis): 8.3 min on 16 vCPUs (AMD EPYC).", "Together these used 3.9 vCPU-hours."]}}